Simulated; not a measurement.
{"formula": "NaBrO3", "space_group": "P2_13", "property": "the elastic constants, and the bulk, shear and Young's moduli, in a hybrid", "method": {"name": "small strains in a hybrid, starting from the crystal as relaxed in r²SCANh", "program": "dft", "run_in": "r²SCANh", "as_run": ["The DFT code strained the relaxed crystal in r²SCANh. Its stresses are corrected for a coarse k-mesh by runs of r²SCAN."], "in_general": "The crystal is strained slightly along each independent direction, in the hybrid that relaxed it and its own magnetic order. Each cell's atoms are relaxed on a coarse k-mesh, and r²SCAN's change of stress on a fine one corrects for that, except in a magnetic or correlated insulator, or where a strain nearly closes r²SCAN's gap. The moduli are Hill's means at 0 K. The DFT code relaxes the crystal and each strained cell's atoms, and gives the stresses. Our own scripts combine them and fit the constants."}, "notes": ["The DFT code strained the relaxed crystal in r²SCANh. Its stresses are corrected for a coarse k-mesh by runs of r²SCAN."], "structure": {"cell": {"a": 6.654}, "sites": [["Na", "4a", 0.0779, 0.0779, 0.0779], ["Br", "4a", 0.4034, 0.4034, 0.4034], ["O", "12b", 0.0048, 0.2145, 0.4029]], "relaxed_in": "r²SCANh", "starting_structure": "a measured one from the Crystallography Open Database"}, "values": {"bulk_modulus_in_GPa": 33, "shear_modulus_in_GPa": 19, "Young's_modulus_in_GPa": 48}, "notes_on_the_results": {"notes": ["Elastic constants in GPa (atoms relaxed under strains of about 1%): C₁₁ = 63.3, C₁₂ = 17.9, C₄₄ = 17.3.", "A polycrystal, by Hill's mean: bulk modulus 33.1 GPa, shear modulus 19.3 GPa, Young's modulus 48.4 GPa, Poisson's ratio 0.26.", "Held at the hybrid's lattice and not its own, and with its atoms relaxed, r²SCAN gives a bulk modulus of 34.2 GPa and a shear modulus of 19.3 GPa."]}, "run_times": {"this_calculation": ["r²SCAN relaxation in a fixed cell for the elastic constants (20 atoms, 54 k-points, 5 steps): 29 s on 4 vCPUs (AMD EPYC).", "r²SCAN relaxation in a fixed cell for the elastic constants, 2 runs (20 atoms, 54 k-points): 35 s (7 steps) and 74 s (6 steps) on 16 vCPUs.", "r²SCANh relaxation in a fixed cell for the elastic constants, 2 runs (20 atoms, 3×3×3 k-mesh, 3 steps): 2.7 to 5.7 min each on 16 vCPUs (Intel Xeon).", "r²SCAN single point for the elastic constants, 4 runs (20 atoms): from 7 s (3×3×3 k-mesh) to 29 s (54 k-points) on 4 vCPUs, summing to 67 s.", "Together these used 2.8 vCPU-hours."]}}